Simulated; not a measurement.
{"formula": "La10OSe14", "space_group": "I4_1/acd", "property": "the band gap in LAK, TASK, mTASK or HLE17, semilocal stand-ins for a hybrid", "method": {"name": "a meta-GGA made for gaps, starting from the crystal as relaxed in r²SCAN+rVV10", "program": "VASP 6.6.1", "settings": {"functional": "mTASK"}, "run_in": "mTASK", "in_general": "Each meta-GGA is self-consistent on the ground state's structure and magnetic order, without spin–orbit coupling. Against measured gaps, our mean signed errors for s–p semiconductors and for insulators over 4.5 eV were: TASK +0.1 and −0.5 eV, mTASK +0.4 and +0.5, LAK −0.2 and −2.4, HLE17 −0.3 and −1.7, and r²SCAN −0.6 and −2.5. All were low for oxides with empty d shells, and TASK averaged −0.7 in oxides and fluorides. VASP gives the levels, and our own scripts find the band edges. Any check in GPAW calls Libxc through a wrapper of our own for LAK and HLE17, and makes some of its PAW files afresh."}, "values": {"band_gap_in_mTASK_in_eV": 2.72, "excess_of_the_least_direct_gap_over_the_band_gap_in_mTASK_in_eV": 0.02}, "structure": {"origin_choice": 2, "cell": {"a": 15.925, "c": 21.052}, "sites": [["La", "16f", 0.1336, 0.3836, 0.125], ["La", "32g", 0.0049, 0.3795, 0.31], ["La", "32g", 0.1298, 0.0273, 0.0472], ["O", "8a", 0, 0.25, 0.375], ["Se", "16e", 0.3545, 0, 0.25], ["Se", "32g", 0.0223, 0.1186, 0.5013], ["Se", "32g", 0.0387, 0.0713, 0.1719], ["Se", "32g", 0.1575, 0.071, 0.9073]], "relaxed_in": "r²SCAN+rVV10", "starting_structure": "a measured one from the Crystallography Open Database"}, "notes_on_the_results": {"notes": ["Band gap in mTASK, by VASP, on the structure that r²SCAN+rVV10 gave: 2.72 eV, indirect, from Γ to a point near k = (0, 0, 0.33). At their nearest, the two edges' k-points lie 0.10 Å⁻¹ apart. The least direct gap is 2.74 eV, at Γ. Here k is in the reciprocal axes of the conventional cell.", "Band gap in r²SCAN+rVV10 itself, by our DFT code in the ground state: 1.87 eV, indirect, from Γ to a point near k = (0, 0, 0.33)."]}, "run_times": {"this_calculation": ["VASP, mTASK ground state and band-edge search (100 atoms, 4 k-points): 15 h on 60 vCPUs (AMD EPYC)."]}}